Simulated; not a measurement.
{"formula": "Al4Sb3As", "space_group": "P-43m", "property": "piezoelectric response", "method": {"name": "r²SCAN+rVV10, from the Berry phases and stresses of strained cells, the Born charges and the vibrations at Γ, at 0 K, with the response to a field in r²SCAN", "program": "dft", "known_error": "In our tests of r²SCAN on three crystals like wurtzite, d₃₃ was 2 to 20% from the measured one, and a soft crystal's coefficients, or those whose electrons' and atoms' parts largely cancel, can be much further off."}, "notes": ["The coefficients are the independent ones of one domain, in Voigt's notation, with x along a and y in the plane of a and b. e is for a held strain, and d for a free crystal.", "The values leave out spin–orbit coupling.", "The remaining notes are on the crystal's structure and ground state.", "Without spin–orbit coupling, a narrow gap in r²SCAN+rVV10 of a compound of Sb, Te, Hg or Tl can be too wide as well as too narrow.", "With spin–orbit coupling a gap in r²SCAN+rVV10 is usually too narrow, so it needn't be nearer the real one than the gap without."], "caution": "Some of these results are doubtful; see the notes after them.", "structure": {"cell": {"a": 6.035}, "sites": [["Al", "4e", 0.2402, 0.2402, 0.2402], ["Sb", "3c", 0, 0.5, 0.5], ["As", "1a", 0, 0, 0]], "relaxed_in": "r²SCAN+rVV10", "starting_structure": "an ordered model of a disordered alloy, made by putting other elements into a structure from the Materials Project or the Crystallography Open Database and relaxing it with the learned potential PET-OMat"}, "values": {"largest_longitudinal_e_C_per_m2": 0.1, "largest_longitudinal_d_pC_per_N": 1.2, "largest_shear_d_pC_per_N": 2.0, "size_of_hydrostatic_d_pC_per_N": 0.0, "largest_longitudinal_g_mV_m_per_N": 11.6, "largest_thickness_coupling_k2_percent": 0.1, "largest_shear_thickness_coupling_k2_percent": 0.2, "largest_clamped_film_e31f_C_per_m2": 0.09, "largest_harvesting_figure_GPa": 0.1, "e_C_per_m2": {"e14": 0.09}, "d_pC_per_N": {"d14": 2.0}, "elastic_constants_GPa": {"C11": 93.3, "C12": 45.4, "C44": 44.4}}, "ground_state": {"method": "r²SCAN+rVV10", "program": "dft", "energy_above_hull_meV_per_atom": 25, "magnetic_order": "none"}, "notes_on_the_results": {"notes": ["The longitudinal e is largest in size along [111], at +0.10 C/m². Of that, +0.69 comes from the electrons with the atoms held, and −0.59 from the atoms' shifts, which follow the vibration at 326 cm⁻¹ (79% Al and 13% Sb, by kinetic energy).", "A plate's most nearly longitudinal thickness vibration has a coupling k² of up to 0.1%, with the plate's normal along [111]. Along it, the static permittivity with the cell held is 11.3, and the stiffness against stretching is 120 GPa. A shear thickness vibration's k² is up to 0.2%, with the normal along [110]. Its motion is along (x, y, z) = (0.00, 0.00, 1.00), with an e of 0.09 C/m² in size and a stiffness at zero field of 44.4 GPa. The static permittivity along that normal is 11.3.", "In a film that its substrate holds in the plane, the transverse coefficient e₃₁,f, which is the charge on its faces for a stretch in the plane, is up to 0.09 C/m² in size, with the film's normal along [001]. With that normal, e₃₁,f is −0.09 C/m² for a stretch along (x, y, z) = (0.71, −0.71, 0.00), against +0.09 for one across that. Of the −0.09, −0.59 comes from the electrons with the atoms held, and +0.50 from the atoms' shifts, which follow the vibration at 326 cm⁻¹ (79% Al and 13% Sb, by kinetic energy). The harvesting figure e₃₁,f²/ε is up to 0.1 GPa, with the normal along [001], where the film's relative permittivity is 11.3.", "In size, the largest longitudinal d is 1.2 pC/N, along [111]. The largest voltage coefficient g of a plate with electrodes on its faces, which is d over the free crystal's permittivity, both along its normal, is 11.6 mV m/N, along [111]. The largest shear coefficient of any cut is 2.0 pC/N in size, with the field along [001], and the shear in the plane normal to the field. The crystal isn't polar, so an equal pressure on all sides gives no polarisation.", "The electrons' and the atoms' parts largely cancel, so e and the figures that follow from it are rough."]}, "run_times": {"this_property": ["r²SCAN+rVV10 finite-difference Γ-point phonons with their ground state (8 atoms, 5×5×5 k-mesh): 23 s on 16 vCPUs (AMD EPYC).", "r²SCAN DFPT permittivity and Born charges with their ground state (8 atoms, 5×5×5 k-mesh, 5×5×5 k-mesh for the density and further k-points of its own for the field's response): 13 s on 16 vCPUs (AMD EPYC).", "r²SCAN+rVV10 single point with Berry-phase polarisation, 3 runs (8 atoms, 6×6×6 k-mesh): 18 to 34 s each on 4 vCPUs (AMD EPYC), summing to 85 s.", "Together these used 15 vCPU-minutes."]}}